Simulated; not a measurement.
{"formula": "GaAs", "space_group": "P6_3mc", "property": "band gap under pressure", "method": {"name": "r²SCAN, from cells of slightly less and more volume with the shape and atoms relaxed, at 0 K", "program": "dft", "known_error": "In our tests of r²SCAN on nine mostly stiff crystals without moments, the gap's dE/d ln V was on average 1.0 eV from the measured one and its dE/dP 7 meV per GPa, though a soft crystal's error per GPa can be many times that."}, "structure": {"cell": {"a": 3.994, "c": 6.587}, "sites": [["Ga", "2b", "1/3", "2/3", 0], ["As", "2b", "1/3", "2/3", 0.3739]], "relaxed_in": "r²SCAN", "starting_structure": "a calculated one from the Open Quantum Materials Database"}, "values": {"gap_slope_with_pressure_meV_per_GPa": 110, "gap_slope_with_log_volume_eV": -7.9, "least_direct_gap_slope_with_log_volume_eV": -7.9, "hydrostatic_bulk_modulus_GPa": 72.1}, "measured": ["Measured on GaAs (F-43m): bulk modulus 74.8 GPa (single crystal, 300 K, from single-crystal elastic constants).", "Measured on GaAs (phase not stated): bulk modulus 75.5 GPa (298 K, cubic, from single-crystal elastic constants).", "Measured on GaAs (phase not stated): bulk modulus 76.9 GPa (77 K).", "Measured on GaAs (phase not stated): pressure slope of the gap 115 meV/GPa (77 K, laser emission under pressure).", "Measured on GaAs (F-43m): pressure slope of the gap 110 meV/GPa.", "Measured on GaAs (F-43m): pressure slope of the gap 113 meV/GPa (single crystal, 298 K, optical gap, hydrostatic)."], "ground_state": {"method": "r²SCAN", "program": "dft", "energy_above_hull_meV_per_atom": 11, "band_gap_eV": 0.97, "magnetic_order": "none"}, "notes_on_the_results": {"notes": ["With 2% less and more volume (steps of 0.02 in ln V), and the shape and atoms relaxed, the pressure changes by +1.51 and −1.38 GPa, which is a bulk modulus of 72.1 GPa. Each 1% of volume changes a by 0.34% and c by 0.32%.", "The r²SCAN gap changes by +159 meV when squeezed and by −157 meV when stretched, so dE/d ln V is −7.90 eV and dE/dP is 109.6 meV per GPa.", "The gap stays direct, so the least direct gap has nearly the same slope.", "The remaining notes are on the crystal's structure and ground state.", "The crystal lies 11 meV per atom above another structure of this formula, a measured one (COD 9008845) in space group F-43m.", "At its size, the gap in r²SCAN is typically 20 to 40% too narrow, by our tests, and can be under half the real one."]}, "run_times": {"this_property": ["r²SCAN relaxation in a fixed cell, 5 runs (4 atoms, 600 k-points): from 16 s (1 step) to 21 s (2 steps) on 4 vCPUs, summing to 94 s.", "r²SCAN single point with band energies, 3 runs (4 atoms, bands at 48 k-points): from 7 s (144 k-points) to 9 s (320 k-points) on 4 vCPUs, summing to 24 s.", "Together these used 7.9 vCPU-minutes."]}}